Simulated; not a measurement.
{"material": "amorphous SiO₂/largely crystalline HfO₂ with an oxide layer of 75% P and 25% Dy", "family": "dipole layers between amorphous silica and largely crystalline hafnia", "design": {"dopant": "Dy", "codopant": "P", "share": 75}, "added_cations_1e14_per_cm2": {"Dy": 1.81, "P": 5.44}, "method": "Learned potentials made this structure. NEP89 quenched the two films, and PET-MAD relaxed them, and then, with every mass set to 25 u, melted the middle of the stack at 5000 K, held it at 3200 K for 4.5 ps, cooled it to 1400 K in 9 ps and then to 100 K, and relaxed it. r²SCAN in our DFT code at 500 eV (PAW, Γ point, dipole correction) then relaxed it for up to 12 steps, towards 0.12 eV/Å. Atoms tagged 0 stayed where the potentials put them, and those tagged 2 moved as one body. The undoped stacks' and crystalline oxides' values were calculated beforehand in our DFT code, with the same PAW files. A threshold shift is the vacuum step of a blank, which is the same stack with a layer of HfO₂, less this stack's. The learned potential is poor for open 4f shells, so it melted Y in place of Dy, and only the DFT relaxation tells the two apart. There Dy is trivalent, with its 4f electrons held in the core, so their levels are left out of the gap. In trials with P alone, no chain of bonds joined the silica to the hafnia in 3 of 16 cells. The shift of such a cell is that of two separate faces with the oxide between them, and not of a bonded gate stack.", "check_against_measurements": "This method missed its check: for six elements, differences between mean shifts were 0.32 V off, where 0.25 was allowed and predicting no change gives 0.44. That supports a large change's direction, and not its size. The other quantities are unchecked. Measured with Dy alone, in other stacks: about −0.25 V from a 1 nm cap, of which an unknown share reached the interface (Van Elshocht et al., Journal of Vacuum Science and Technology B 27, 209, 2009). No measured shift was compared for P.", "limits": "There is no silicon channel, gate metal or fixed charge, and the layer was put at the interface by hand. The potentials have no explicit long-range electrostatics. PET-MAD's energies favour large dipoles more than r²SCAN's do, so it probably exaggerates differences between layers. The slab's free faces can set its gap. The melt's height is fixed by an assumed volume for each oxide, which the added thickness mostly repeats.", "note": "This is one small glass. Its step scatters from glass to glass by 0.6 to 1.2 V, depending on the layer, so only the mean of many is a prediction. A state's shares are as our DFT code divides it among the atoms, and another division would give other shares.", "caution": "Some of these results are doubtful; see the notes after them.", "zero_of_the_shifts": "The blank only adds HfO₂ to HfO₂, which should shift nothing, yet its vacuum step lies 0.26 ± 0.05 V from that of the stack with no layer, for an unknown cause. So the zero of these shifts is unsure by about that much, and those from the blank were mostly more negative than the measured ones.", "threshold_shift_of_all_cells_V": {"mean": -0.463, "standard_error": 0.103, "cells": 126, "mean_from_the_stack_with_no_layer": -0.189}, "r2SCAN": {"vacuum_step_hafnia_less_silica_eV": -2.182, "slab_gap_eV": 3.802, "highest_filled_state_shares": {"O": 0.96, "Si": 0.0, "Hf": 0.04, "P": 0.0, "Dy": 0.0}, "lowest_empty_state_shares": {"O": 0.44, "Si": 0.0, "Hf": 0.55, "P": 0.0, "Dy": 0.0}, "threshold_shift_V": 0.238, "largest_force_left_eV_per_angstrom": 0.117, "dopants": {"Dy": {"effective_coordination_number": 4.61, "oxygen_bond_angstrom": 2.244, "share_of_its_oxygens_on_Si": 0.11, "share_of_its_oxygens_on_Hf": 0.56}, "P": {"effective_coordination_number": 3.94, "oxygen_bond_angstrom": 1.533, "share_of_its_oxygens_on_Si": 0.05, "share_of_its_oxygens_on_Hf": 0.68}}, "Si_O_Si_bridges": 47, "oxygens_on_one_Si": 2, "O_O_bonds": 0}, "structure_from_the_learned_potentials": {"cell_angstrom": [10.5, 10.5, 30.0], "elements": "O O O O O Si Si O Si Si Si Si O O O O O O Si O O O Si O Si Si O Si Si O O O O O O Si O O O O Si O O O O Si Si Si O O O Si Si Si O O O O O O O Si O O O Si O O Si Si O O Hf Hf O Hf Hf O Hf O O O O O Hf O O O O Hf O O Hf Hf Hf Hf Hf O Hf O O Hf Hf O O O O O O O O Hf O O Hf O Hf O O O O O Hf O O Hf O O O O O Hf O O O O Hf O Hf O O O Hf O O O O P O O Dy P O O P O O Dy O O O O O O P O P O O P", "tags": "11100010101011010011110001001100010111001110101101010011110111000111000021212112221112111112212111112221211122222222222121111112212221112112122211111111111111111111111111", "positions_angstrom": [[7.542, 0.603, 9.834], [1.387, 7.81, 9.733], [10.072, 8.444, 12.527], [3.056, 2.138, 5.202], [9.836, 2.84, 7.495], [6.588, 8.017, 8.451], [9.591, 6.916, 12.095], [6.633, 6.939, 7.247], [2.869, 8.241, 9.282], [5.746, 5.693, 6.759], [6.034, 3.549, 11.189], [9.728, 3.36, 5.94], [9.584, 9.537, 10.232], [3.87, 1.556, 13.412], [7.892, 8.933, 8.297], [2.501, 2.078, 11.298], [4.562, 0.267, 6.369], [6.863, 2.815, 7.435], [6.654, 6.62, 11.363], [0.194, 3.215, 11.771], [7.208, 2.531, 11.689], [6.588, 7.388, 9.929], [1.737, 2.535, 6.035], [1.404, 1.349, 7.112], [3.181, 6.99, 6.615], [0.739, 6.328, 9.853], [0.522, 5.616, 8.444], [4.098, 9.515, 7.236], [9.762, 9.883, 11.802], [4.144, 9.391, 13.065], [2.936, 9.624, 8.387], [5.341, 8.984, 8.125], [10.031, 4.957, 6.065], [0.446, 0.498, 11.953], [1.696, 6.51, 6.214], [0.891, 1.862, 11.162], [3.756, 8.362, 10.618], [2.883, 7.167, 12.921], [3.284, 7.019, 8.249], [5.412, 4.876, 8.121], [4.88, 0.312, 13.108], [0.516, 1.705, 9.605], [6.574, 5.043, 11.023], [1.871, 3.975, 6.804], [4.694, 3.581, 12.097], [6.883, 3.196, 5.84], [0.998, 4.591, 12.184], [3.329, 2.82, 12.493], [3.531, 8.483, 6.113], [2.286, 3.98, 13.049], [0.426, 2.668, 5.08], [4.021, 7.994, 12.183], [5.512, 3.273, 8.235], [0.095, 1.511, 8.067], [9.8, 6.596, 10.518], [7.986, 6.94, 12.227], [1.569, 5.309, 10.825], [0.0, 5.74, 12.85], [6.562, 4.777, 5.71], [5.741, 0.428, 11.749], [8.376, 0.136, 12.275], [8.603, 10.113, 9.089], [9.449, 0.382, 7.969], [4.343, 6.039, 6.035], [8.344, 2.953, 5.232], [7.247, 0.93, 11.396], [5.542, 2.896, 9.778], [5.425, 7.18, 12.245], [0.892, 5.282, 6.905], [4.426, 1.811, 5.993], [4.299, 2.592, 7.416], [5.72, 2.302, 5.145], [7.323, 1.734, 24.49], [10.377, 2.216, 20.834], [2.07, 0.59, 24.91], [1.025, 5.431, 19.839], [3.822, 1.74, 24.49], [3.476, 3.47, 18.86], [0.324, 9.102, 20.03], [2.067, 5.844, 24.918], [0.32, 2.994, 22.911], [9.07, 8.283, 24.859], [5.66, 4.608, 21.305], [9.104, 9.146, 18.718], [7.367, 10.169, 20.415], [5.575, 0.59, 24.913], [3.745, 0.745, 18.835], [2.002, 9.665, 21.171], [0.7, 3.367, 19.494], [7.215, 3.354, 20.523], [9.201, 9.69, 21.264], [0.318, 5.519, 23.103], [3.818, 6.994, 24.487], [3.708, 0.09, 20.675], [9.071, 9.651, 23.381], [2.144, 2.067, 18.45], [6.605, 6.697, 21.34], [5.569, 9.931, 21.294], [8.849, 0.54, 17.853], [8.403, 1.559, 20.226], [9.068, 5.842, 24.92], [0.319, 1.736, 24.491], [5.572, 9.655, 23.385], [5.565, 2.149, 20.611], [5.57, 5.846, 24.917], [7.642, 5.649, 20.097], [5.879, 4.688, 15.873], [2.365, 7.061, 20.094], [7.323, 0.268, 23.092], [5.57, 3.032, 24.865], [9.071, 3.028, 24.873], [2.069, 9.657, 23.381], [2.067, 8.285, 24.853], [0.319, 8.245, 22.9], [7.321, 6.991, 24.49], [0.319, 0.272, 23.095], [9.07, 4.401, 23.398], [7.33, 2.991, 22.911], [5.566, 8.286, 24.859], [1.849, 3.332, 16.778], [3.821, 8.246, 22.901], [9.305, 5.115, 18.106], [5.216, 6.327, 16.896], [2.222, 4.59, 21.262], [4.728, 7.038, 20.95], [8.418, 7.063, 18.799], [1.088, 5.503, 15.573], [7.325, 8.24, 22.903], [3.819, 5.518, 23.104], [10.254, 7.05, 19.91], [3.824, 0.272, 23.097], [5.57, 4.406, 23.395], [2.072, 3.031, 24.865], [7.206, 8.114, 20.099], [0.288, 0.736, 19.382], [6.878, 10.49, 18.51], [0.318, 6.993, 24.487], [9.136, 3.826, 21.249], [3.9, 3.382, 20.733], [9.069, 0.585, 24.911], [7.439, 4.824, 13.848], [7.322, 5.518, 23.104], [2.067, 4.404, 23.394], [3.822, 2.994, 22.908], [5.314, 1.298, 16.427], [6.046, 0.28, 14.305], [9.386, 2.554, 17.679], [6.462, 1.242, 15.463], [1.644, 5.521, 18.002], [4.44, 7.984, 16.205], [2.502, 7.16, 14.976], [1.956, 4.848, 16.632], [4.031, 8.786, 19.335], [2.192, 0.5, 16.937], [8.583, 3.85, 17.647], [6.707, 2.616, 14.747], [8.264, 4.051, 16.112], [4.769, 9.946, 17.463], [4.331, 6.363, 18.676], [10.282, 10.407, 16.619], [1.26, 9.008, 18.168], [7.768, 0.766, 16.068], [3.385, 5.377, 16.246], [7.296, 3.599, 18.458], [3.822, 7.317, 19.762], [7.026, 6.966, 17.404], [7.052, 4.157, 15.075], [1.549, 8.933, 15.674], [2.519, 1.816, 20.755], [1.194, 9.824, 16.845]]}, "structure_after_r2SCAN": {"cell_angstrom": [10.5, 10.5, 30.0], "elements": "O O O O O Si Si O Si Si Si Si O O O O O O Si O O O Si O Si Si O Si Si O O O O O O Si O O O O Si O O O O Si Si Si O O O Si Si Si O O O O O O O Si O O O Si O O Si Si O O Hf Hf O Hf Hf O Hf O O O O O Hf O O O O Hf O O Hf Hf Hf Hf Hf O Hf O O Hf Hf O O O O O O O O Hf O O Hf O Hf O O O O O Hf O O Hf O O O O O Hf O O O O Hf O Hf O O O Hf O O O O P O O Dy P O O P O O Dy O O O O O O P O P O O P", "tags": "11100010101011010011110001001100010111001110101101010011110111000111000021212112221112111112212111112221211122222222222121111112212221112112122211111111111111111111111111", "positions_angstrom": [[7.485, 0.607, 9.826], [1.299, 7.849, 9.645], [9.981, 8.486, 12.529], [3.056, 2.138, 5.202], [9.836, 2.84, 7.495], [6.588, 8.017, 8.451], [9.508, 6.959, 12.084], [6.633, 6.939, 7.247], [2.819, 8.232, 9.266], [5.746, 5.693, 6.759], [5.964, 3.557, 11.198], [9.728, 3.36, 5.94], [9.541, 9.581, 10.247], [3.714, 1.554, 13.357], [7.892, 8.933, 8.297], [2.397, 2.151, 11.271], [4.562, 0.267, 6.369], [6.863, 2.815, 7.435], [6.558, 6.631, 11.378], [0.105, 3.298, 11.745], [7.121, 2.523, 11.708], [6.551, 7.416, 9.95], [1.737, 2.535, 6.035], [1.404, 1.349, 7.112], [3.181, 6.99, 6.615], [0.677, 6.37, 9.833], [0.522, 5.616, 8.444], [4.098, 9.515, 7.236], [9.674, 9.937, 11.814], [3.96, 9.392, 12.997], [2.936, 9.624, 8.387], [5.341, 8.984, 8.125], [10.031, 4.957, 6.065], [0.329, 0.582, 11.985], [1.696, 6.51, 6.214], [0.791, 1.923, 11.165], [3.618, 8.256, 10.657], [2.758, 7.144, 13.056], [3.284, 7.019, 8.249], [5.412, 4.876, 8.121], [4.705, 0.297, 13.043], [0.454, 1.727, 9.613], [6.491, 5.056, 11.028], [1.871, 3.975, 6.804], [4.61, 3.591, 12.088], [6.883, 3.196, 5.84], [0.934, 4.65, 12.171], [3.234, 2.858, 12.472], [3.531, 8.483, 6.113], [2.203, 4.027, 13.05], [0.426, 2.668, 5.08], [3.878, 7.933, 12.237], [5.512, 3.273, 8.235], [0.095, 1.511, 8.067], [9.736, 6.626, 10.515], [7.907, 6.913, 12.252], [1.517, 5.388, 10.836], [-0.027, 5.831, 12.866], [6.562, 4.777, 5.71], [5.64, 0.42, 11.736], [8.261, 0.129, 12.277], [8.572, 10.137, 9.083], [9.449, 0.382, 7.969], [4.343, 6.039, 6.035], [8.344, 2.953, 5.232], [7.147, 0.929, 11.385], [5.502, 2.9, 9.781], [5.316, 7.165, 12.268], [0.892, 5.282, 6.905], [4.426, 1.811, 5.993], [4.299, 2.592, 7.416], [5.72, 2.302, 5.145], [6.549, 1.468, 24.65], [9.653, 2.014, 20.967], [1.296, 0.325, 25.07], [0.334, 5.24, 19.905], [3.048, 1.475, 24.65], [2.699, 3.297, 19.031], [-0.433, 8.897, 20.201], [1.293, 5.578, 25.078], [-0.455, 2.728, 23.071], [8.296, 8.018, 25.019], [4.898, 4.372, 21.459], [8.302, 8.981, 18.964], [6.617, 9.887, 20.532], [4.8, 0.324, 25.073], [2.978, 0.562, 18.952], [1.253, 9.443, 21.32], [-0.036, 3.172, 19.634], [6.441, 3.093, 20.63], [8.443, 9.482, 21.443], [-0.457, 5.254, 23.263], [3.043, 6.728, 24.647], [2.959, -0.116, 20.799], [8.296, 9.386, 23.541], [1.382, 1.886, 18.554], [5.838, 6.413, 21.499], [4.812, 9.715, 21.437], [8.116, 0.388, 18.071], [7.636, 1.306, 20.265], [8.293, 5.576, 25.08], [-0.455, 1.471, 24.65], [4.797, 9.389, 23.545], [4.769, 1.93, 20.741], [4.795, 5.58, 25.077], [6.898, 5.399, 20.26], [5.365, 4.871, 15.668], [1.682, 6.814, 20.15], [6.548, 0.003, 23.252], [4.795, 2.767, 25.025], [8.296, 2.763, 25.033], [1.295, 9.392, 23.541], [1.292, 8.02, 25.013], [-0.455, 7.98, 23.06], [6.546, 6.725, 24.65], [-0.455, 0.006, 23.255], [8.295, 4.135, 23.558], [6.555, 2.726, 23.071], [4.792, 8.021, 25.019], [1.206, 3.158, 16.869], [3.046, 7.98, 23.061], [8.603, 4.937, 18.307], [4.552, 6.234, 16.928], [1.433, 4.373, 21.417], [3.988, 6.835, 21.068], [7.682, 6.849, 18.984], [0.508, 5.304, 15.589], [6.55, 7.975, 23.063], [3.045, 5.253, 23.264], [9.546, 6.841, 20.054], [3.049, 0.006, 23.257], [4.796, 4.141, 23.555], [1.297, 2.766, 25.025], [6.457, 7.849, 20.291], [-0.465, 0.546, 19.521], [6.087, 10.25, 18.625], [-0.456, 6.727, 24.647], [8.342, 3.535, 21.406], [3.112, 3.177, 20.896], [8.294, 0.32, 25.071], [7.157, 4.561, 13.869], [6.548, 5.252, 23.264], [1.293, 4.139, 23.554], [3.047, 2.728, 23.068], [4.595, 1.038, 16.357], [5.774, 0.245, 14.318], [8.736, 2.405, 17.835], [5.859, 1.175, 15.555], [0.923, 5.339, 18.048], [3.741, 7.872, 16.283], [1.88, 7.012, 14.974], [1.322, 4.673, 16.7], [3.301, 8.604, 19.452], [1.362, 0.289, 17.082], [7.902, 3.674, 17.797], [5.984, 2.604, 14.933], [7.604, 3.953, 16.28], [4.078, 9.81, 17.577], [3.7, 6.219, 18.746], [9.476, 10.12, 16.811], [0.478, 8.795, 18.349], [7.111, 0.836, 16.319], [2.765, 5.205, 16.363], [6.592, 3.39, 18.567], [3.134, 7.12, 19.84], [6.334, 6.826, 17.57], [6.542, 4.099, 15.096], [0.804, 8.664, 15.863], [1.742, 1.602, 20.892], [0.409, 9.578, 17.008]]}, "notes_on_the_results": {"known_limit": "Where our DFT code holds a lanthanide's 4f shell in the core, it uses pslibrary's PAW files with an added f projector. That projector was set by agreement with VASP, so a repeat in VASP isn't wholly independent. "}, "run_times": ["melt and quench of 2 cells with the learned potential PET-MAD, 64 runs (170 atoms): 3,767 to 6,128 s each on 4 vCPUs (AMD EPYC).", "r²SCAN relaxation in our DFT code, 128 runs (170 atoms): 126 to 942 s each on 16 vCPUs (AMD EPYC, Intel Xeon).", "HSE06 single point in our DFT code, 4 runs (170 atoms): 458 to 932 s each on 16 vCPUs (AMD EPYC, Intel Xeon)."]}